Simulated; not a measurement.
{"case": "Cl as an interstitial at the interface of WSi₂(110) on Si(111)", "method": "The results below are calculated by density functional theory, and not measured. Each follows the name of its functional. The learned potential PET-MAD relaxed 282 starting structures. From its lowest, the roomiest holes and displacements of the best, r²SCAN in our DFT code (PAW, 500 eV, Gaussian smearing of 0.1 eV) relaxed 37 to 0.02 eV/Å on a shifted 3×3 k-mesh, and gave the listed sites' values on 6×6. The slab has a dipole correction. Its two ends are held, at the distance that PET-MAD's relaxation or else the clean cell gave, unless r²SCAN's stress across it was over 0.3 GPa and so reset that. HSE06, also in our DFT code, ran on the whole cell at r²SCAN's structures. Its value is its difference from r²SCAN on 4×4, added to r²SCAN's. Taking that on 3×3 instead moves the energies and shifts that are given by up to 0.01 eV. For 2 of HSE06's sites our DFT code warned that a state with a gap or unpaired electrons might lie lower, which wasn't pursued. Band edges are the bulk crystal's in the same functional, placed in the cell by the potential at its atoms. For the lower density, only each region's lowest site, and any undistorted rival of a distorted one, were relaxed again by r²SCAN in a wider cell, with spin where they had it and values on 3×3. The meshes leave a change of under about 0.03 eV between the densities unresolved. A site has spin only where a moment is given. Nothing has spin–orbit coupling.", "check_against_measurements": "This method failed its check against measurements: r²SCAN missed 14 segregation and partition energies at silicides and germanides by 0.46 eV (root mean square), against 0.28 eV for guessing zero, though nearly all of those rest on one study each and about half weren't at equilibrium. Its shifts at the lowest site missed 22 measured changes in the effective barrier, mostly at unknown densities of dopant, by 0.26 eV, against 0.29 eV for guessing no change, and had the right sign for only 11 of the 15 that were 0.1 eV or more. No measurement tested the segregation energy from the semiconductor's interior, which site is lowest, the barriers themselves, or any value in HSE06 or at the lower density.", "numerical_checks": "In 24 cases at contacts, r²SCAN single points in VASP came within 0.08 eV of our DFT code's for one segregation energy each and any shift, and a finer k-mesh moved those by up to 0.04 eV. A longer search found no lower site for that energy but for a form of Se in Si that only a dense sheet can take. A slab thinner by a fifth moved four dopants' energies at one contact by up to 0.07 eV from the semiconductor's interior and 0.13 eV from the metal's.", "limits": "This is one ordered interface at 0 K, with one dopant atom in each cell. It has no steps, dislocations, vacancies, clusters or second phases, which can dominate a real sample, and nothing tests whether so much of the dopant would dissolve.", "interface": "Calculated figures here are r²SCAN's, unless another method is named. WSi₂ (C11b, space group I4/mmm, with a = 3.21 and c = 7.80 Å before straining) is laid with its (110) face on Si(111), and its [0 0 1] direction along the semiconductor's [1 −1 0]. The semiconductor has r²SCAN's own lattice, and the contact is strained to fit it, by −1.3% along that direction and −2.1% across it. That leaves it under a mean compression of 7.7 GPa, which a relaxed film lacks. That stress raises a dopant's energy inside the contact by about 0.24 eV for each 5 Å³ that it adds, and does the opposite for one that shrinks the crystal. This orientation was picked because it fits a small cell, and needn't be the one in which a real film grows. The Si ends in a plane of 4 Si, with 1 bond between those atoms. The next plane has 1 Si, and the one over it 6 Si and 3 W. At the interface, 1 Si lies off the contact's own sites, and is counted with it. The bonds from the semiconductor to the contact, up to 1.2 times the sum of the covalent radii, are 4 Si–W of 2.58 to 2.68 Å and 3 Si–Si of 2.31 to 2.55 Å. The slab has 29 Å of the semiconductor under 16 Å of the contact. The contact's far face is held on the strained crystal's sites, and is bare. Hydrogen closes every bond of the semiconductor's far face. The learned potential PET-MAD searched over where each crystal ends and how the two lie, with single atoms of W and Si added or removed, and r²SCAN relaxed 7 of its lowest structures. The lowest of those was taken. Short anneals with that potential then found no lower arrangement of the same atoms. The search may have missed a lower structure, and kept only abrupt ones, so any mixing or further reaction of the two crystals is left out. The structure wasn't compared with a measured one.", "definitions": "The segregation energy is that of the cell with Cl on the lowest site found at the interface, less that with it on the lowest found in one side's interior, both as an interstitial. It is negative where the dopant prefers the interface, which reaches from about 2.5 Å under the boundary to 3.3 Å over it. The boundary is the height at which Si, below, meets WSi₂. The energies in sites count from that lowest site at the interface. Every cell is neutral and has one dopant, so in an interior too the dopants form a sheet. Its carriers can pass to the other side, 1 to 2 nm away, so that reference isn't a bulk crystal's at a set Fermi level. The shift is the doped cell's barrier for electrons less the clean cell's, from the electrostatic potential at the deep atoms of each side, so that it includes any band bending in the first 1 to 2 nm. The barrier for holes changes by as much the other way. A barrier lies between the Fermi level and a band edge of bulk Si, and is negative where the Fermi level is in that band. Cl was also tried in place of Si or W, with DFT only where the potential put that near the lowest. Sites that replace different atoms are compared at the chemical potentials that the crystals Si and WSi₂ set.", "warnings": ["Some of these results are doubtful; see the notes after them."], "dopant_density_in_1e14_per_cm2": 1.95, "segregation_energy_eV": {"from the interior of Si": {"r2SCAN": -2.08, "HSE06": -2.16}, "from the interior of WSi₂": {"r2SCAN": -9.38, "HSE06": -9.44}}, "electron_barrier_shift_eV": {"r2SCAN": null, "HSE06": null}, "lowest_site_at_the_interface": {"relaxed_in": "r2SCAN", "place": "the interface", "sort": "as an interstitial", "height_over_the_boundary_A": -1.4, "neighbours": "1 Si at 2.10 Å", "an_atom_beside_it_bonds_to_one_beside_its_copy_in_the_next_cell": true, "largest_move_of_another_atom_A": 1.1}, "partition_energy_eV": {"inside WSi₂ less inside Si": {"r2SCAN": 7.3, "HSE06": 7.28}}, "barriers_eV": {"r2SCAN": {"clean": {"for electrons": 0.31, "for holes": 0.47}}, "HSE06": {"clean": {"for electrons": 0.44, "for holes": 0.72}}}, "at_a_lower_density_in_r2SCAN": {"dopant_density_in_1e14_per_cm2": 0.49, "segregation_energy_eV": {"from the interior of Si": -1.9, "from the interior of WSi₂": -9.32}, "electron_barrier_shift_eV": 0.0, "neighbours_at_the_interface": "2 Si at 2.21 to 2.22 Å"}, "over_all_sorts_of_site_in_r2SCAN": {"lowest_sort": {"at the interface": "in place of Si", "inside Si": "as an interstitial", "inside WSi₂": "in place of Si"}, "segregation_energy_eV": {"from the interior of Si": -2.77, "from the interior of WSi₂": -5.08}, "electron_barrier_shift_eV": -0.28}, "sites": [{"relaxed_in": "r2SCAN", "place": "the interior of Si", "sort": "as an interstitial", "height_over_the_boundary_A": -15.0, "neighbours": "2 Si at 2.19 Å", "largest_move_of_another_atom_A": 0.7, "counts_as_the_interface": false, "energy_eV": {"r2SCAN": 2.08, "HSE06": 2.16}, "raises_the_upper_ends_levels_against_the_lowers_by_eV": {"r2SCAN": 0.4}}, {"relaxed_in": "r2SCAN", "place": "the second atomic layer of Si", "sort": "in place of Si", "height_over_the_boundary_A": -2.0, "neighbours": "2 Si at 2.13 to 2.55 Å", "replaces_atom": 79, "moved_off_that_site_A": 0.9, "counts_as_the_interface": true, "energy_eV": {"r2SCAN": -0.7, "HSE06": -0.63}, "electron_barrier_shift_eV": {"r2SCAN": -0.28, "HSE06": -0.32}}, {"relaxed_in": "r2SCAN", "place": "the interface", "sort": "as an interstitial", "height_over_the_boundary_A": -1.6, "neighbours": "4 Si at 2.43 to 2.86 Å", "an_atom_beside_it_bonds_to_one_beside_its_copy_in_the_next_cell": true, "largest_move_of_another_atom_A": 1.2, "counts_as_the_interface": true, "energy_eV": {"r2SCAN": 0.3}, "electron_barrier_shift_eV": {"r2SCAN": null}}, {"relaxed_in": "r2SCAN", "place": "the interface", "sort": "as an interstitial", "height_over_the_boundary_A": -1.4, "neighbours": "1 Si at 2.10 Å", "an_atom_beside_it_bonds_to_one_beside_its_copy_in_the_next_cell": true, "largest_move_of_another_atom_A": 1.1, "counts_as_the_interface": true, "energy_eV": {"r2SCAN": 0.0, "HSE06": 0.0}, "electron_barrier_shift_eV": {"r2SCAN": null, "HSE06": null}}, {"relaxed_in": "r2SCAN", "place": "the interface", "sort": "as an interstitial", "height_over_the_boundary_A": -1.3, "neighbours": "1 Si at 2.20 Å", "an_atom_beside_it_bonds_to_one_beside_its_copy_in_the_next_cell": true, "largest_move_of_another_atom_A": 1.6, "counts_as_the_interface": true, "energy_eV": {"r2SCAN": 0.1, "HSE06": 0.19}, "electron_barrier_shift_eV": {"r2SCAN": null, "HSE06": null}}, {"relaxed_in": "r2SCAN", "place": "the interface", "sort": "as an interstitial", "height_over_the_boundary_A": -1.3, "neighbours": "1 Si at 2.14 Å", "an_atom_beside_it_bonds_to_one_beside_its_copy_in_the_next_cell": true, "largest_move_of_another_atom_A": 0.9, "counts_as_the_interface": true, "energy_eV": {"r2SCAN": 0.6}, "electron_barrier_shift_eV": {"r2SCAN": null}}, {"relaxed_in": "r2SCAN", "place": "the interior of WSi₂", "sort": "as an interstitial", "height_over_the_boundary_A": 7.8, "neighbours": "2 Si at 2.17 to 2.18 Å and 2 W at 2.19 Å", "counts_as_the_interface": false, "energy_eV": {"r2SCAN": 9.38, "HSE06": 9.44}}, {"relaxed_in": "r2SCAN", "place": "the interior of WSi₂", "sort": "in place of Si", "height_over_the_boundary_A": 9.1, "neighbours": "5 W at 2.44 to 2.91 Å and 5 Si at 2.61 to 2.76 Å", "replaces_atom": 114, "counts_as_the_interface": false, "energy_eV": {"r2SCAN": 4.39}}], "change_in_an_electrons_potential_energy": {"about": "In r²SCAN, with the dopant on that lowest site: the median over the other atoms in slices of 4 Å, against the deep atoms of Si.", "height_over_the_boundary_A": [-29, -26, -22, -17, -13, -10, -6, -2, 2, 6, 10, 15], "eV": [0.0, 0.0, 0.0, 0.0, 0.0, -0.01, -0.02, -0.02, -0.06, -0.11, -0.17, -0.23]}, "why_null": ["For r²SCAN's shift, HSE06's shift and a shift in sites: a site's form may exist only in a dense sheet, and no wider cell bore it out."], "structures": {"about": "Cartesian positions in Å, both relaxed in r²SCAN. The doped one has the lowest site at the interface, and began from PET-MAD's relaxed structure. Atoms count from 1.", "cell": [[7.6993, 0.0, 0.0], [-3.8496, 6.6678, 0.0], [0.0, 0.0, 59.8041]], "boundary_z": 37.51, "held_atoms": [1, 2, 8, 9, 15, 16, 22, 23, 29, 30, 31, 32, 119, 120, 121, 122, 123, 124, 131, 132, 133, 134, 135, 136, 143, 144, 145, 146, 147, 148], "clean": ["Si -1.917 3.328 7.995", "Si 0.008 4.440 8.755", "Si 0.008 4.440 11.109", "Si 1.932 5.551 11.896", "Si 1.933 5.552 14.252", "Si -3.842 6.663 15.039", "Si -3.842 6.663 17.396", "Si -3.842 6.662 7.995", "Si 1.932 1.106 8.755", "Si 1.933 1.106 11.110", "Si 3.857 2.218 11.896", "Si 3.858 2.218 14.252", "Si -1.917 3.329 15.039", "Si -1.917 3.329 17.396", "Si 1.932 3.329 7.995", "Si 3.857 4.440 8.755", "Si 3.858 4.440 11.109", "Si -1.917 5.551 11.896", "Si -1.917 5.551 14.253", "Si 0.007 6.663 15.038", "Si 0.007 6.663 17.396", "Si 0.008 6.662 7.995", "Si 5.782 1.106 8.755", "Si 5.782 1.106 11.109", "Si 0.008 2.217 11.896", "Si 0.008 2.218 14.253", "Si 1.932 3.329 15.038", "Si 1.933 3.330 17.395", "H -1.917 3.329 6.500", "H -3.842 6.662 6.500", "H 1.932 3.328 6.500", "H 0.008 6.662 6.501", "Si 1.932 1.108 18.181", "Si 1.932 1.109 20.538", "Si 3.856 2.219 21.325", "Si 3.856 2.220 23.683", "Si -1.920 3.335 24.466", "Si -1.922 3.340 26.822", "Si 0.005 4.444 27.613", "Si 0.004 4.445 29.971", "Si 1.911 5.591 30.746", "Si 0.008 4.441 18.181", "Si 0.008 4.441 20.538", "Si 1.933 5.551 21.326", "Si 1.934 5.550 23.684", "Si -3.841 6.664 24.466", "Si -3.839 6.664 26.823", "Si 1.939 1.096 27.619", "Si 1.947 1.082 29.980", "Si 3.867 2.220 30.745", "Si 5.781 1.107 18.183", "Si 5.781 1.106 20.540", "Si 0.006 2.219 21.325", "Si 0.005 2.219 23.682", "Si 1.929 3.327 24.472", "Si 1.927 3.322 26.831", "Si 3.845 4.443 27.612", "Si 3.831 4.445 29.969", "Si -1.938 5.519 30.772", "Si 3.857 4.441 18.181", "Si 3.858 4.441 20.538", "Si -1.917 5.554 21.322", "Si -1.915 5.556 23.678", "Si 0.010 6.665 24.467", "Si 0.015 6.665 26.824", "Si 5.789 1.119 27.599", "Si 5.799 1.132 29.952", "Si 0.038 2.221 30.750", "Si 1.887 5.627 33.102", "Si 3.840 6.669 33.913", "Si 0.003 0.014 36.265", "Si 1.736 1.448 37.127", "Si 3.879 2.216 33.101", "Si -1.852 3.227 33.946", "Si 5.869 3.005 36.316", "Si -1.022 5.406 37.786", "Si -1.982 5.466 33.137", "Si -0.116 6.657 33.881", "Si 3.622 0.244 36.222", "Si 5.636 0.777 37.225", "Si 0.079 2.212 33.105", "Si 1.988 3.411 33.840", "Si 2.189 3.600 36.156", "Si 4.218 4.480 37.154", "W 4.984 4.603 39.635", "Si 6.257 2.342 39.584", "Si 7.537 0.152 39.631", "W -0.789 5.693 41.884", "Si 0.506 3.461 41.922", "Si 1.779 1.257 41.906", "W 4.990 0.140 44.168", "Si 2.429 4.581 44.174", "Si 3.705 2.371 44.167", "W 4.986 0.156 39.662", "Si 2.445 4.592 39.517", "Si 3.716 2.389 39.593", "W 6.929 1.263 41.903", "Si 4.345 5.689 41.867", "Si 5.622 3.474 41.872", "W 1.144 2.364 44.180", "Si 2.430 0.133 44.178", "Si -0.146 4.594 44.178", "W 1.142 2.345 39.577", "Si 2.429 0.196 39.635", "Si -0.050 4.551 39.697", "W 3.051 3.469 41.887", "Si 4.354 1.252 41.869", "Si 1.788 5.704 41.866", "W 4.992 4.586 44.171", "Si 6.277 2.358 44.178", "Si 7.554 0.147 44.171", "Si 0.308 3.476 37.419", "W 6.917 1.253 46.458", "Si 4.354 5.692 46.459", "Si 5.630 3.482 46.459", "W 1.144 2.364 48.740", "Si 2.431 0.135 48.746", "Si -0.143 4.594 48.747", "W 3.069 3.476 51.020", "Si 4.356 1.247 51.020", "Si 1.782 5.705 51.020", "W 4.994 4.587 53.304", "Si 6.281 2.358 53.304", "Si 7.556 0.148 53.304", "W 3.068 3.476 46.458", "Si 4.355 1.247 46.457", "Si 1.781 5.705 46.459", "W 4.994 4.587 48.739", "Si 6.280 2.358 48.745", "Si 7.556 0.148 48.746", "W -0.780 5.698 51.020", "Si 0.507 3.469 51.020", "Si 1.782 1.260 51.020", "W 4.994 0.142 53.304", "Si 2.431 4.580 53.304", "Si 3.707 2.371 53.304", "W -0.782 5.699 46.459", "Si 0.505 3.470 46.463", "Si 1.782 1.258 46.463", "W 4.994 0.142 48.739", "Si 2.431 4.580 48.745", "Si 3.706 2.371 48.745", "W 6.919 1.253 51.020", "Si 4.356 5.692 51.020", "Si 5.632 3.482 51.020", "W 1.144 2.364 53.304", "Si 2.431 0.135 53.304", "Si -0.143 4.593 53.304"], "doped": ["Si -1.917 3.328 7.865", "Si 0.008 4.440 8.625", "Si 0.030 4.438 10.981", "Si 1.957 5.550 11.769", "Si 1.975 5.549 14.127", "Si -3.798 6.660 14.916", "Si -3.780 6.659 17.275", "Si -3.842 6.662 7.866", "Si 1.932 1.106 8.625", "Si 1.954 1.104 10.982", "Si 3.882 2.216 11.770", "Si 3.899 2.215 14.128", "Si -1.873 3.326 14.918", "Si -1.855 3.325 17.277", "Si 1.932 3.329 7.866", "Si 3.857 4.440 8.625", "Si 3.880 4.438 10.981", "Si -1.893 5.550 11.770", "Si -1.875 5.548 14.129", "Si 0.052 6.660 14.915", "Si 0.071 6.658 17.273", "Si 0.008 6.662 7.866", "Si 5.782 1.106 8.625", "Si 5.804 1.105 10.981", "Si 0.032 2.216 11.770", "Si 0.049 2.215 14.129", "Si 1.977 3.327 14.915", "Si 1.995 3.326 17.274", "H -1.917 3.329 6.370", "H -3.842 6.662 6.371", "H 1.932 3.328 6.371", "H 0.008 6.662 6.371", "Si 1.998 1.103 18.058", "Si 2.016 1.102 20.415", "Si 3.940 2.212 21.211", "Si 3.957 2.211 23.571", "Si -1.808 3.326 24.335", "Si -1.788 3.329 26.684", "Si 0.125 4.432 27.514", "Si 0.143 4.434 29.879", "Si 2.102 5.570 30.543", "Si 0.073 4.437 18.063", "Si 0.091 4.436 20.422", "Si 2.016 5.545 21.217", "Si 2.034 5.542 23.579", "Si -3.737 6.658 24.359", "Si -3.720 6.656 26.720", "Si 2.054 1.089 27.533", "Si 2.070 1.074 29.904", "Si 3.995 2.208 30.673", "Si 5.846 1.101 18.065", "Si 5.863 1.099 20.425", "Si 0.094 2.211 21.204", "Si 0.112 2.208 23.560", "Si 2.033 3.317 24.366", "Si 2.048 3.311 26.729", "Si 3.989 4.422 27.477", "Si 4.007 4.410 29.825", "Si -1.800 5.507 30.695", "Si 3.921 4.437 18.065", "Si 3.939 4.436 20.425", "Si -1.832 5.550 21.206", "Si -1.814 5.551 23.563", "Si 0.111 6.657 24.365", "Si 0.129 6.657 26.728", "Si 5.908 1.120 27.487", "Si 5.928 1.136 29.840", "Si 0.159 2.213 30.681", "Si 2.132 5.597 32.862", "Si 4.014 6.669 33.851", "Si -0.043 -0.082 36.231", "Si 1.461 1.116 37.497", "Si 3.999 2.201 33.046", "Si -1.753 3.225 33.909", "Si 5.808 2.943 36.290", "Si -1.196 5.420 37.611", "Si -1.795 5.463 33.076", "Si 0.175 6.584 33.674", "Si 4.355 -0.657 35.916", "Si 5.659 0.717 37.208", "Si 0.188 2.222 33.053", "Si 2.096 3.440 33.746", "Si 1.915 4.128 36.006", "Si 4.143 4.424 37.161", "W 4.946 4.585 39.659", "Si 6.225 2.361 39.619", "Si 7.508 0.125 39.646", "W -0.802 5.696 41.908", "Si 0.479 3.480 41.898", "Si 1.766 1.248 41.888", "W 4.982 0.142 44.185", "Si 2.414 4.581 44.168", "Si 3.691 2.368 44.165", "W 4.990 0.162 39.676", "Si 2.409 4.589 39.557", "Si 3.690 2.378 39.589", "W 6.915 1.263 41.916", "Si 4.336 5.686 41.872", "Si 5.607 3.480 41.876", "W 1.129 2.364 44.192", "Si 2.418 0.133 44.165", "Si -0.159 4.596 44.166", "W 1.101 2.358 39.630", "Si 2.435 0.174 39.556", "Si -0.108 4.582 39.550", "W 3.034 3.466 41.910", "Si 4.337 1.251 41.866", "Si 1.768 5.702 41.866", "W 4.977 4.585 44.188", "Si 6.265 2.359 44.175", "Si 7.543 0.147 44.170", "Si 0.240 3.274 37.382", "W 6.908 1.252 46.467", "Si 4.345 5.692 46.456", "Si 5.621 3.481 46.456", "W 1.139 2.364 48.743", "Si 2.426 0.136 48.742", "Si -0.148 4.593 48.742", "W 3.069 3.476 51.021", "Si 4.356 1.247 51.021", "Si 1.782 5.705 51.021", "W 4.994 4.587 53.304", "Si 6.281 2.358 53.304", "Si 7.556 0.148 53.304", "W 3.059 3.475 46.467", "Si 4.345 1.247 46.455", "Si 1.772 5.703 46.454", "W 4.989 4.587 48.743", "Si 6.275 2.358 48.742", "Si 7.552 0.147 48.742", "W -0.780 5.698 51.021", "Si 0.507 3.469 51.021", "Si 1.782 1.260 51.021", "W 4.994 0.142 53.304", "Si 2.431 4.580 53.304", "Si 3.707 2.371 53.304", "W -0.791 5.698 46.466", "Si 0.496 3.470 46.456", "Si 1.772 1.258 46.455", "W 4.988 0.142 48.743", "Si 2.426 4.581 48.741", "Si 3.702 2.370 48.741", "W 6.919 1.253 51.021", "Si 4.356 5.692 51.021", "Si 5.632 3.482 51.021", "W 1.144 2.364 53.304", "Si 2.431 0.135 53.304", "Si -0.143 4.593 53.304", "Cl 2.930 1.617 36.086"]}, "notes_on_the_results": {"warnings": ["At the interface r²SCAN puts Cl 0.70 eV lower in place of Si, so the main values aren't those of its lowest site.", "On some of the other sites r²SCAN's Fermi level reaches a band edge, which limits their shifts.", "In r²SCAN the fit leaves WSi₂ under a mean pressure of 7.7 GPa, which can move a misfitting dopant's energy there by tenths of an eV from a relaxed film's.", "On one or more of the main sites, an atom beside Cl bonds to one beside its copy in the next cell. A lone dopant may not be able to take that form, so any values at the lower density are the better guide.", "In r²SCAN the segregation energy from Si changes by +0.18 eV at the lower density, so the main value isn't a lone dopant's.", "Inside WSi₂, r²SCAN puts Cl 4.99 eV lower in place of Si, so the main value from there isn't counted from its lowest site.", "At the interface, a form with Cl in place of Si was set aside, in which an atom beside Cl bonds to one beside its copy in the next cell, as only a dense sheet allows. In this cell r²SCAN puts it 0.08 eV under the lowest site that is listed there, on the relaxations' k-mesh.", "Inside Si, a form with Cl in place of Si was set aside, in which an atom beside Cl bonds to one beside its copy in the next cell, as only a dense sheet allows. In this cell r²SCAN puts it 0.67 eV under the lowest site that is listed there, on the relaxations' k-mesh."]}, "run_times": ["r²SCAN relaxation in our DFT code, 63 runs (148 to 149 atoms): 134 to 2,018 s each on 16 vCPUs (AMD EPYC, Intel Xeon).", "search of the dopant's sites with the learned potential PET-MAD (148 atoms): 649 s on 16 vCPUs (AMD EPYC).", "r²SCAN single point in our DFT code, 23 runs (2 to 149 atoms): 3 to 408 s each on 16 vCPUs (AMD EPYC).", "HSE06 single point in our DFT code, 12 runs (148 to 149 atoms): 197 to 386 s each on 32 vCPUs (AMD EPYC).", "HSE06 single point in our DFT code (2 atoms): 7 s on 16 vCPUs (AMD EPYC).", "r²SCAN relaxation in our DFT code, 4 runs (592 to 593 atoms): 915 to 1,907 s each on 60 vCPUs (Intel Xeon).", "r²SCAN single point in our DFT code, 4 runs (592 to 593 atoms): 526 to 956 s each on 60 vCPUs (Intel Xeon).", "r²SCAN band edges of a bulk crystal in our DFT code, 2 runs (2 atoms): 5 s each on 16 vCPUs (AMD EPYC).", "HSE06 band edges of a bulk crystal in our DFT code (2 atoms): 7 s on 16 vCPUs (AMD EPYC)."]}